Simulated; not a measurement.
{"material": "amorphous SiO₂/largely crystalline HfO₂ with an oxide layer of 50% Mo and 50% Pm", "family": "dipole layers between amorphous silica and largely crystalline hafnia", "design": {"dopant": "Mo", "codopant": "Pm", "share": 50}, "added_cations_1e14_per_cm2": {"Mo": 3.63, "Pm": 3.63}, "method": "Learned potentials made this structure. NEP89 quenched the two films, and PET-MAD relaxed them, and then, with every mass set to 25 u, melted the middle of the stack at 5000 K, held it at 3200 K for 4.5 ps, cooled it to 1400 K in 9 ps and then to 100 K, and relaxed it. r²SCAN in our DFT code at 500 eV (PAW, Γ point, dipole correction) then relaxed it for up to 12 steps, towards 0.12 eV/Å. Atoms tagged 0 stayed where the potentials put them, and those tagged 2 moved as one body. The undoped stacks' and crystalline oxides' values were calculated beforehand in our DFT code, with the same PAW files. A threshold shift is the vacuum step of a blank, which is the same stack with a layer of HfO₂, less this stack's. The learned potential is poor for open 4f shells, so it melted La in place of Pm, and only the DFT relaxation tells the two apart. There Pm is trivalent, with its 4f electrons held in the core, so their levels are left out of the gap.", "check_against_measurements": "This method missed its check: for six elements, differences between mean shifts were 0.32 V off, where 0.25 was allowed and predicting no change gives 0.44. That supports a large change's direction, and not its size. The other quantities are unchecked. No measured shift was compared for Mo. No measured shift was compared for Pm.", "limits": "There is no silicon channel, gate metal or fixed charge, and the layer was put at the interface by hand. The potentials have no explicit long-range electrostatics. PET-MAD's energies favour large dipoles more than r²SCAN's do, so it probably exaggerates differences between layers. The slab's free faces can set its gap. The melt's height is fixed by an assumed volume for each oxide, which the added thickness mostly repeats.", "note": "This is one small glass. Its step scatters from glass to glass by 0.6 to 1.2 V, depending on the layer, so only the mean of many is a prediction. A state's shares are as our DFT code divides it among the atoms, and another division would give other shares.", "caution": "Some of these results are doubtful; see the notes after them.", "zero_of_the_shifts": "The blank only adds HfO₂ to HfO₂, which should shift nothing, yet its vacuum step lies 0.26 ± 0.05 V from that of the stack with no layer, for an unknown cause. So the zero of these shifts is unsure by about that much, and those from the blank were mostly more negative than the measured ones.", "threshold_shift_of_all_cells_V": {"mean": -0.366, "standard_error": 0.074, "cells": 124, "mean_from_the_stack_with_no_layer": -0.095}, "r2SCAN": {"vacuum_step_hafnia_less_silica_eV": -1.392, "slab_gap_eV": 2.506, "highest_filled_state_shares": {"O": 0.93, "Si": 0.0, "Hf": 0.04, "Mo": 0.01, "Pm": 0.01}, "lowest_empty_state_shares": {"O": 0.37, "Si": 0.0, "Hf": 0.04, "Mo": 0.59, "Pm": 0.0}, "threshold_shift_V": -0.248, "largest_force_left_eV_per_angstrom": 0.103, "dopants": {"Mo": {"effective_coordination_number": 4.17, "oxygen_bond_angstrom": 1.798, "share_of_its_oxygens_on_Si": 0.11, "share_of_its_oxygens_on_Hf": 0.39}, "Pm": {"effective_coordination_number": 5.16, "oxygen_bond_angstrom": 2.348, "share_of_its_oxygens_on_Si": 0.25, "share_of_its_oxygens_on_Hf": 0.44}}, "Si_O_Si_bridges": 43, "oxygens_on_one_Si": 10, "O_O_bonds": 0}, "HSE06_on_that_structure": {"vacuum_step_hafnia_less_silica_eV": -1.468, "slab_gap_eV": 3.522}, "structure_from_the_learned_potentials": {"cell_angstrom": [10.5, 10.5, 30.0], "elements": "O O Si O Si O Si O O O O Si O Si O O Si O O O O O O Si O O O O Si O O O Si Si Si O O Si O O Si O Si O O Si Si O O Si O Si Si O Si Si O O O O O O O O O O O Si O O Si Si O O Hf Hf O O O Hf Hf O O O O Hf Hf O Hf O Hf Hf O O O O O O O Hf Hf O O O O O O O O O Hf Hf O O O Hf Hf O O Hf O Hf O O O O Hf O Hf Hf O Hf Hf O O O O O Hf O Hf O O O Mo O O O O Mo Pm O Mo Mo O O Pm O O O O Pm O O O O O O O Pm", "tags": "00001100111011010101000000110000100001011011001110101111010001100100101011122122111212212221211121221111211112211212122221222111222112221212122111111111111111111111111111", "positions_angstrom": [[2.664, 7.051, 7.472], [5.564, 3.476, 7.943], [6.219, 0.589, 6.973], [2.446, 10.055, 8.883], [4.228, 4.096, 11.75], [8.66, 1.596, 10.528], [6.163, 3.412, 6.442], [1.375, 8.033, 5.439], [6.781, 1.491, 13.116], [6.657, 6.567, 10.047], [10.294, 6.857, 12.315], [8.824, 4.387, 7.26], [4.934, 5.555, 11.914], [5.537, 1.462, 12.133], [7.292, 1.156, 8.085], [0.912, 5.544, 10.334], [5.41, 6.345, 5.949], [4.088, 7.032, 9.862], [6.736, 7.254, 5.64], [0.041, 10.362, 9.955], [0.376, 8.959, 7.69], [8.032, 5.595, 7.94], [9.531, 3.603, 8.501], [0.558, 3.048, 8.523], [3.46, 4.846, 8.521], [6.916, 9.828, 6.238], [4.704, 2.816, 12.641], [7.85, 9.917, 10.142], [0.179, 8.973, 6.092], [4.008, 6.889, 5.255], [3.392, 2.081, 8.543], [5.607, 4.732, 5.625], [1.196, 4.192, 11.155], [7.649, 8.38, 6.43], [3.836, 6.4, 8.398], [9.908, 4.815, 6.12], [5.872, 1.86, 5.976], [9.219, 0.045, 10.856], [5.21, 6.528, 7.548], [1.088, 8.079, 10.148], [8.51, 0.962, 17.918], [7.77, 8.082, 8.041], [5.319, 6.818, 10.927], [9.223, 6.956, 9.897], [9.162, 8.438, 5.793], [3.307, 0.58, 7.921], [7.885, 6.805, 9.016], [2.919, 0.93, 15.77], [0.079, 4.057, 12.332], [0.934, 4.253, 6.014], [2.625, 4.235, 11.896], [4.21, 3.451, 8.807], [7.342, 0.949, 9.732], [4.664, 0.114, 12.423], [0.997, 9.356, 9.138], [4.974, 9.128, 13.004], [0.987, 2.714, 5.393], [4.659, 3.568, 10.313], [1.383, 4.032, 7.544], [1.86, 5.415, 5.381], [4.829, 0.07, 7.669], [1.116, 3.006, 10.044], [5.99, 1.364, 10.544], [2.594, 0.757, 6.466], [7.766, 3.491, 6.461], [8.9, 3.635, 14.436], [0.278, 0.039, 5.585], [2.464, 6.873, 5.852], [5.502, 8.141, 11.827], [0.528, 1.597, 7.774], [0.114, 6.902, 10.705], [1.073, 1.298, 6.244], [2.077, 5.54, 19.104], [3.093, 3.616, 17.407], [9.091, 4.952, 20.433], [2.599, 8.708, 24.324], [1.128, 8.711, 22.931], [8.621, 1.732, 16.539], [9.099, 8.72, 22.724], [2.601, 1.706, 24.324], [8.763, 8.911, 20.704], [2.481, 10.399, 20.85], [6.806, 7.388, 17.282], [1.453, 10.46, 24.745], [9.814, 1.154, 18.911], [2.6, 5.204, 24.322], [0.017, 3.458, 23.209], [7.668, 3.462, 20.831], [7.854, 5.21, 24.308], [3.898, 6.957, 24.694], [5.263, 6.959, 23.219], [3.516, 1.753, 20.616], [3.897, 10.458, 24.699], [4.329, 8.279, 16.308], [7.479, 1.831, 18.933], [0.414, 0.462, 14.63], [9.1, 1.709, 22.726], [10.235, 0.096, 21.136], [1.132, 5.207, 22.926], [5.261, 10.459, 23.221], [3.571, 5.307, 20.648], [7.604, 0.005, 20.682], [4.96, 0.052, 20.998], [2.49, 7.065, 20.936], [3.845, 8.713, 22.738], [7.733, 7.293, 20.403], [10.381, 6.604, 20.81], [10.2, 3.333, 21.092], [2.489, 3.539, 20.503], [6.375, 8.71, 22.925], [5.264, 3.458, 23.218], [1.565, 3.53, 18.58], [4.953, 3.47, 21.08], [6.377, 1.707, 22.932], [7.598, 5.184, 19.003], [0.018, 6.959, 23.207], [3.729, 8.698, 20.637], [9.15, 6.962, 24.677], [6.707, 10.457, 24.743], [7.852, 8.71, 24.31], [9.103, 5.211, 22.724], [6.251, 6.893, 19.122], [1.453, 3.459, 24.745], [9.148, 10.462, 24.687], [3.849, 1.706, 22.738], [0.286, 6.752, 17.877], [1.005, 10.384, 19.452], [5.226, 8.746, 19.165], [7.855, 1.708, 24.314], [0.015, 10.462, 23.211], [3.897, 3.454, 24.694], [6.048, 0.131, 19.151], [8.851, 1.771, 20.693], [6.377, 5.21, 22.924], [6.708, 3.462, 24.74], [1.456, 6.956, 24.74], [5.014, 6.985, 21.069], [9.148, 3.46, 24.68], [6.565, 9.081, 16.224], [3.849, 5.205, 22.738], [6.202, 3.597, 19.362], [1.131, 1.71, 22.929], [6.709, 6.961, 24.738], [4.88, 1.866, 19.049], [9.299, 5.028, 13.358], [3.509, 5.949, 14.956], [2.056, 1.583, 19.03], [10.042, 4.271, 18.7], [4.974, 5.275, 19.151], [3.236, 7.626, 15.11], [8.569, 4.41, 16.836], [7.889, 5.294, 12.495], [1.214, 0.973, 16.122], [1.061, 7.141, 19.341], [2.223, 8.608, 19.019], [5.678, 0.214, 17.072], [10.071, 8.453, 14.146], [10.256, 8.723, 19.431], [1.518, 7.968, 15.416], [9.431, 10.124, 12.392], [9.362, 6.158, 14.778], [4.674, 2.428, 16.474], [5.931, 9.131, 14.288], [0.735, 2.592, 16.695], [3.523, 8.492, 13.485], [0.84, 10.234, 17.313], [7.87, 9.965, 18.073], [6.438, 3.64, 17.268], [8.353, 9.456, 15.32], [8.583, 1.144, 14.19]]}, "structure_after_r2SCAN": {"cell_angstrom": [10.5, 10.5, 30.0], "elements": "O O Si O Si O Si O O O O Si O Si O O Si O O O O O O Si O O O O Si O O O Si Si Si O O Si O O Si O Si O O Si Si O O Si O Si Si O Si Si O O O O O O O O O O O Si O O Si Si O O Hf Hf O O O Hf Hf O O O O Hf Hf O Hf O Hf Hf O O O O O O O Hf Hf O O O O O O O O O Hf Hf O O O Hf Hf O O Hf O Hf O O O O Hf O Hf Hf O Hf Hf O O O O O Hf O Hf O O O Mo O O O O Mo Pm O Mo Mo O O Pm O O O O Pm O O O O O O O Pm", "tags": "00001100111011010101000000110000100001011011001110101111010001100100101011122122111212212221211121221111211112211212122221222111222112221212122111111111111111111111111111", "positions_angstrom": [[2.664, 7.051, 7.472], [5.564, 3.476, 7.943], [6.219, 0.589, 6.973], [2.446, 10.055, 8.883], [4.27, 4.142, 11.747], [8.761, 1.644, 10.499], [6.163, 3.412, 6.442], [1.375, 8.033, 5.439], [6.761, 1.575, 13.46], [6.683, 6.505, 9.994], [10.4, 6.903, 12.227], [8.824, 4.387, 7.26], [4.966, 5.607, 11.881], [5.671, 1.558, 12.279], [7.292, 1.156, 8.085], [1.029, 5.579, 10.243], [5.41, 6.345, 5.949], [4.093, 7.043, 9.845], [6.736, 7.254, 5.64], [0.075, 10.399, 9.872], [0.376, 8.959, 7.69], [8.032, 5.595, 7.94], [9.531, 3.603, 8.501], [0.558, 3.048, 8.523], [3.46, 4.846, 8.521], [6.916, 9.828, 6.238], [4.816, 2.929, 12.688], [7.876, 9.982, 10.119], [0.179, 8.973, 6.092], [4.008, 6.889, 5.255], [3.392, 2.081, 8.543], [5.607, 4.732, 5.625], [1.259, 4.23, 11.096], [7.649, 8.38, 6.43], [3.836, 6.4, 8.398], [9.908, 4.815, 6.12], [5.872, 1.86, 5.976], [9.278, 0.076, 10.77], [5.21, 6.528, 7.548], [1.134, 8.113, 10.124], [9.075, 1.082, 17.477], [7.77, 8.082, 8.041], [5.362, 6.835, 10.861], [9.276, 6.948, 9.85], [9.162, 8.438, 5.793], [3.307, 0.58, 7.921], [7.913, 6.8, 9.001], [3.395, 1.36, 15.017], [0.073, 4.146, 12.194], [0.934, 4.253, 6.014], [2.66, 4.243, 11.893], [4.21, 3.451, 8.807], [7.397, 1.027, 9.743], [4.804, 0.182, 12.375], [1.017, 9.363, 9.107], [5.129, 9.158, 12.826], [0.987, 2.714, 5.393], [4.65, 3.557, 10.318], [1.383, 4.032, 7.544], [1.86, 5.415, 5.381], [4.829, 0.07, 7.669], [1.156, 3.013, 10.025], [6.186, 1.53, 10.701], [2.594, 0.757, 6.466], [7.766, 3.491, 6.461], [8.954, 3.767, 14.17], [0.278, 0.039, 5.585], [2.464, 6.873, 5.852], [5.629, 8.226, 11.606], [0.528, 1.597, 7.774], [0.186, 6.907, 10.617], [1.073, 1.298, 6.244], [2.734, 5.741, 18.599], [3.758, 3.657, 16.945], [9.692, 5.141, 19.926], [3.225, 8.898, 23.841], [1.754, 8.901, 22.447], [9.194, 1.855, 16.099], [9.725, 8.909, 22.24], [3.226, 1.896, 23.84], [9.394, 9.12, 20.211], [3.113, 10.574, 20.356], [7.291, 7.532, 16.817], [2.079, 10.649, 24.262], [10.399, 1.262, 18.423], [3.226, 5.394, 23.838], [0.642, 3.647, 22.725], [8.284, 3.649, 20.324], [8.479, 5.4, 23.825], [4.524, 7.147, 24.211], [5.888, 7.148, 22.735], [4.096, 1.968, 20.15], [4.522, 10.647, 24.216], [4.51, 8.328, 16.068], [8.082, 2.0, 18.468], [0.728, 0.674, 14.206], [9.725, 1.898, 22.243], [10.872, 0.283, 20.654], [1.757, 5.397, 22.442], [5.886, 10.648, 22.738], [4.192, 5.489, 20.168], [8.224, 0.205, 20.253], [5.577, 0.23, 20.558], [3.11, 7.245, 20.473], [4.471, 8.902, 22.255], [8.396, 7.474, 19.902], [11.014, 6.793, 20.344], [10.812, 3.528, 20.624], [3.102, 3.765, 20.033], [7.001, 8.899, 22.442], [5.89, 3.647, 22.735], [2.211, 3.74, 18.05], [5.564, 3.661, 20.609], [7.003, 1.896, 22.448], [8.185, 5.357, 18.496], [0.644, 7.148, 22.724], [4.328, 8.88, 20.157], [9.776, 7.152, 24.193], [7.333, 10.646, 24.26], [8.478, 8.9, 23.827], [9.729, 5.4, 22.24], [6.858, 7.056, 18.678], [2.078, 3.648, 24.262], [9.774, 10.651, 24.203], [4.475, 1.895, 22.254], [0.875, 6.886, 17.45], [1.643, 10.559, 18.942], [5.835, 8.93, 18.71], [8.48, 1.897, 23.831], [0.64, 10.651, 22.728], [4.523, 3.644, 24.211], [6.638, 0.318, 18.764], [9.492, 1.974, 20.211], [7.003, 5.4, 22.441], [7.334, 3.652, 24.256], [2.081, 7.146, 24.256], [5.649, 7.169, 20.592], [9.774, 3.65, 24.196], [6.931, 9.219, 15.852], [4.475, 5.394, 22.254], [6.778, 3.765, 18.862], [1.757, 1.899, 22.446], [7.335, 7.15, 24.254], [5.469, 2.033, 18.608], [9.36, 5.237, 13.194], [3.436, 6.019, 14.836], [2.597, 1.825, 18.657], [10.625, 4.426, 18.239], [5.579, 5.453, 18.674], [3.335, 7.714, 14.94], [9.111, 4.46, 16.468], [7.934, 5.587, 12.382], [1.734, 1.282, 15.544], [1.675, 7.307, 18.884], [2.833, 8.775, 18.543], [6.146, 0.382, 16.682], [10.268, 8.589, 13.933], [10.878, 8.914, 18.933], [1.632, 8.24, 15.144], [9.536, 10.177, 12.294], [9.56, 6.301, 14.654], [5.316, 2.457, 15.962], [6.173, 9.071, 14.025], [1.253, 2.883, 16.193], [3.706, 8.484, 13.288], [1.631, 10.56, 16.81], [8.403, 10.106, 17.667], [6.987, 3.738, 16.796], [8.643, 9.727, 14.94], [8.913, 1.334, 13.877]]}, "notes_on_the_results": {"known_limit": "Where our DFT code holds a lanthanide's 4f shell in the core, it uses pslibrary's PAW files with an added f projector. That projector was set by agreement with VASP, so a repeat in VASP isn't wholly independent. "}, "run_times": ["melt and quench of 2 cells with the learned potential PET-MAD, 64 runs (170 atoms): 2,472 to 7,018 s each on 4 vCPUs (AMD EPYC, Intel Xeon).", "r²SCAN relaxation in our DFT code, 126 runs (170 atoms): 130 to 1,284 s each on 16 vCPUs (AMD EPYC, Intel Xeon).", "HSE06 single point in our DFT code, 4 runs (170 atoms): 498 to 1,972 s each on 16 vCPUs (AMD EPYC, Intel Xeon)."]}